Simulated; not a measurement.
{"formula": "Ba3Al3P5", "space_group": "R-3c", "property": "electric field gradients and quadrupole couplings", "method": {"name": "r²SCAN+rVV10", "program": "dft", "known_error": "In our tests on 74 crystals, 83 quadrupole couplings of various elements lay typically 10% from the measured ones, and within 25% four times in five, though small ones can be far off."}, "notes": ["The gradients are for atoms at rest. Vzz is the tensor's principal value of largest size. A coupling is the size of eQVzz/h, for the isotope's tabulated quadrupole moment Q (Stone, IAEA, INDC(NDS)-0833, 2021). A site's number counts its element's sites in the structure's order.", "The remaining notes are on the crystal's structure and ground state.", "The gap in r²SCAN+rVV10 is typically 20 to 30% too narrow, by our tests."], "structure": {"cell": {"a": 14.593, "c": 29.032}, "sites": [["Ba", "6a", 0, 0, 0.25], ["Ba", "12c", 0, 0, 0.1006], ["Ba", "36f", 0.0231, 0.473, 0.3262], ["Al", "18e", 0.2704, 0, 0.25], ["Al", "36f", 0.0311, 0.4763, 0.0485], ["P", "18e", 0.6347, 0, 0.25], ["P", "36f", 0.0416, 0.2269, 0.9303], ["P", "36f", 0.0634, 0.2018, 0.3116]], "relaxed_in": "r²SCAN+rVV10", "starting_structure": "a measured one from the Crystallography Open Database"}, "values": {"sites": {"Ba1": {"Vzz_1e21_V_per_m2": -2.14, "asymmetry": 0.0, "isotope": "137Ba", "quadrupole_coupling_size_MHz": 12.2, "highest_NQR_line_MHz": 6.1}, "Ba2": {"Vzz_1e21_V_per_m2": 7.89, "asymmetry": 0.0, "isotope": "137Ba", "quadrupole_coupling_size_MHz": 45.0, "highest_NQR_line_MHz": 22.5}, "Ba3": {"Vzz_1e21_V_per_m2": -8.21, "asymmetry": 0.57, "isotope": "137Ba", "quadrupole_coupling_size_MHz": 46.8, "highest_NQR_line_MHz": 24.7}, "Al1": {"Vzz_1e21_V_per_m2": 0.95, "asymmetry": 0.45, "Vzz_axis": "at 87° to its shortest bond (to P)", "isotope": "27Al", "quadrupole_coupling_size_MHz": 3.36, "highest_NQR_line_MHz": 0.973}, "Al2": {"Vzz_1e21_V_per_m2": 1.73, "asymmetry": 0.68, "Vzz_axis": "at 79° to its shortest bond (to P)", "isotope": "27Al", "quadrupole_coupling_size_MHz": 6.13, "highest_NQR_line_MHz": 1.71}, "P1": {"Vzz_1e21_V_per_m2": -2.76, "asymmetry": 0.5}, "P2": {"Vzz_1e21_V_per_m2": -3.05, "asymmetry": 0.68}, "P3": {"Vzz_1e21_V_per_m2": -2.22, "asymmetry": 0.42}}}, "ground_state": {"method": "r²SCAN+rVV10", "program": "dft", "energy_above_hull_meV_per_atom": 0, "magnetic_order": "none"}, "notes_on_the_results": {"notes": ["By Löwdin's projections, Al1's p orbital along the axis of Vzz holds 0.60 electrons, and the two across it 0.61 each on average; Al2's p orbital along the axis of Vzz holds 0.58 electrons, and the two across it 0.62 each on average. These counts move charge from anions to cations, so they compare only between sites with like neighbours, and to about 0.03 electron. In our tests an imbalance of under 0.2 electron followed the gradient poorly."]}, "run_times": {"this_property": ["r²SCAN+rVV10 single point with electric field gradients (66 atoms, 3×3×3 k-mesh): 43 s on 16 vCPUs (AMD EPYC).", "r²SCAN+rVV10 single point (66 atoms, 3×3×3 k-mesh): 44 s on 16 vCPUs (AMD EPYC).", "Together these used 23 vCPU-minutes."]}}